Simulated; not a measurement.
{"formula": "Sc4CoZn", "space_group": "C2/c", "property": "magnetic ground state among collinear orders", "method": {"name": "r²SCAN", "program": "dft", "known_error": "On metals of V to Ni other than oxides and halides in our tests, it told rightly whether a magnet has a net moment or is an antiferromagnet in 82 of 96, made strong magnets' net moments 14% too large on average, and gave moments to 13 of 22 that have no magnetic order. Its competing phases and elements may have used any of our builds. Put on one zero, their energies agreed within 0.13 meV per atom in nine of ten, but about one magnetic run in fifty ended in another state."}, "notes": ["The moments are spins alone, and a site's is that within a sphere whose radius is about 0.4 of its atom's shortest bond.", "A label such as Sc1 counts that element's sites, in the structure's order.", "r²SCAN puts the magnetic metals Cr, Fe and Co too low in energy beside many of their compounds, so one that has been made can seem unstable, most of all where that element is among its competing phases.", "Plain r²SCAN's moments in the antiferromagnetic metals that we tested were about right where the measured ones are large, but 1 to 2 μB too high where those are about 2 μB or less. Plain r²SCAN also gives moments, small or large, to many metals that have no magnetic order."], "caution": "Some of these results are doubtful; see the notes after them.", "values": {"magnetic_order": "antiferromagnetic", "kind_of_order_is_decided_in_this_method": true, "net_moment_μB_per_formula_unit": 0.0, "site_moments_μB": {"Sc1": [0.09, -0.09, 0.0], "Sc2": [0.03, -0.03, 0.0], "Co": [0.18, -0.18]}, "list_of_orders": [{"order": "the ground state's order (spins opposed in half of the Co–Co pairs at 2.78 Å and half at 6.95 Å)", "energy_meV_per_magnetic_atom": -4.7}, {"order": "spins opposed in half of the Co–Co pairs at 2.78 Å and all at 6.95 Å", "energy_meV_per_magnetic_atom": -3.5}, {"order": "no moments", "energy_meV_per_magnetic_atom": 0}]}, "structure": {"cell": {"a": 7.935, "b": 11.408, "c": 5.563, "beta": 105.07}, "sites": [["Sc", "8f", 0.1061, 0.1668, 0.0406], ["Sc", "8f", 0.2089, 0.4191, 0.4012], ["Co", "4e", 0, 0.0022, 0.25], ["Zn", "4e", 0, 0.6302, 0.25]], "relaxed_in": "r²SCAN", "starting_structure": "a guess, made by putting other elements into a known structure and scaling its cell"}, "ground_state": {"method": "r²SCAN", "program": "dft", "energy_above_hull_meV_per_atom": 59}, "notes_on_the_results": {"notes": ["By their coarse meshes of k-points, the list's energies can be several meV off.", "Another structure of this formula, one from Alexandria in space group F-43m, lies 30 meV per atom below the crystal.", "Spins are opposed in half of the Co–Co pairs at 2.78 Å. The spins form (1 1 −1) layers 2.3 Å apart, two up and two down. DFT often gives a metal weak moments that the real one lacks, so this one's may not be real.", "This is the lowest state found from 11 collinear starts. The list's distances and energies, per Co, are from rougher runs with fewer k-points, on the structure relaxed from parallel spins. With the full k-points, and relaxed only where that promised a gain, this state lies 4.8 meV per Co below the state without moments. Relaxing this order promised next to no gain, so its structure is the one to which the parallel start relaxed."]}}